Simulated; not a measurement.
{"formula": "HfS2I2", "space_group": "C2/m", "property": "effective masses", "method": {"name": "r²SCAN+rVV10 without spin–orbit coupling or phonons, as the bare bands' conductivity masses, averaged over each edge's carriers at 300 K", "program": "The DFT code and BoltzTraP2 26.3.1", "known_error": "In our tests against HSE06 with spin–orbit coupling, r²SCAN's mean masses were 8% off for the electrons of 12 semiconductors and 13% off for the holes of nine, which were mostly too light."}, "notes": ["The layers lie in the ab plane.", "A carrier's mass is the harmonic mean over directions.", "The distance to the next band is the least at one k-point, among the states within 0.1 eV of the edge.", "Spin–orbit coupling on its heavy atoms can change the masses markedly.", "Coordinates of k are in the reciprocal axes of the conventional cell.", "The remaining notes are on the crystal's structure and ground state.", "The gap in r²SCAN+rVV10 is typically 20 to 30% too narrow, by our tests.", "With spin–orbit coupling a gap in r²SCAN+rVV10 is usually too narrow, so it needn't be nearer the real one than the gap without."], "structure": {"cell": {"a": 7.249, "b": 12.256, "c": 7.45, "beta": 110.29}, "sites": [["Hf", "4g", 0, 0.1356, 0], ["S", "4i", 0.1194, 0, 0.2854], ["S", "4i", 0.2884, 0, 0.111], ["I", "8j", 0.2598, 0.2996, 0.2438]], "relaxed_in": "r²SCAN+rVV10", "starting_structure": "a calculated one, made by putting other elements into a structure from the Materials Project or the Crystallography Open Database and relaxing it with the learned potential PET-OMat"}, "values": {"electron_mass_mₑ": 1.9, "electron_masses_by_direction_mₑ": {"along b": 1.3, "at 2° from [101]": 1.6, "at 3° from [10−1]": 5.6}, "electron_mass_within_layers_mₑ": 1.8, "electron_density_of_states_mass_mₑ": 3.0, "effective_density_of_conduction_states_at_300_K_per_cm3": 1.3e+20, "conduction_bottom_at": "near k = (0.44, 0, −0.62)", "distance_to_the_next_conduction_band_eV": 0.74, "hole_mass_mₑ": 2.8, "hole_masses_by_direction_mₑ": {"at 9° from a": 1.7, "at 9° from the normal to the ab plane": 3.0, "along b": 6.7}, "hole_mass_within_layers_mₑ": 2.8, "hole_density_of_states_mass_mₑ": 5.4, "effective_density_of_valence_states_at_300_K_per_cm3": 3.2e+20, "valence_top_at": "near k = (0.37, 0, −0.43)", "distance_to_the_next_valence_band_eV": 0.07}, "ground_state": {"method": "r²SCAN+rVV10", "program": "dft", "energy_above_hull_meV_per_atom": 37, "magnetic_order": "none"}, "run_times": {"this_property": ["r²SCAN+rVV10 single point with band energies, 5 runs (10 atoms, 32 k-points): from 9 s (bands at 55 k-points) to 27 s (bands at 269 k-points) on 16 vCPUs (Intel Xeon), summing to 1.8 min.", "r²SCAN+rVV10 single point with band energies, 2 runs (10 atoms, 32 k-points): 9 s (bands at 2 k-points) and 16 s (bands at 9 k-points) on 4 vCPUs (Intel Xeon).", "BoltzTraP2, band interpolation and Boltzmann transport (10 atoms, 4 bands, 564 irreducible k-points): 21 s on 4 vCPUs (Intel Xeon).", "Together these used 31 vCPU-minutes."]}}